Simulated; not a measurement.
{"formula": "K2Se", "space_group": "Fm-3m", "property": "Bader charges", "method": {"name": "r²SCAN+rVV10, with Bader's analysis of the density", "program": "our DFT code", "known_error": "In our tests on over 100 crystals, our DFT code's and VASP's mean charges of an element differed by 0.01 e in the median, and by about 0.3 e at most, in perchlorates, where our DFT code's match a calculation with all the electrons."}, "notes": ["A Bader charge is not an oxidation state: in a salt it's usually smaller, and in an alloy it also counts how the atoms share the space.", "Our own script averages the atoms' charges, and gives any maximum of the density on a bond between two like atoms of a non-metal or metalloid to those atoms.", "The remaining notes are on the crystal's structure and ground state.", "The gap in r²SCAN+rVV10 is typically 20 to 30% too narrow, by our tests."], "values": {"mean_charges_e": {"K": 0.77, "Se": -1.54}, "mean_basin_volumes_Å3": {"K": 24.6, "Se": 55.1}}, "structure": {"cell": {"a": 7.628}, "sites": [["K", "8c", 0.25, 0.25, 0.25], ["Se", "4a", 0, 0, 0]], "relaxed_in": "r²SCAN+rVV10", "starting_structure": "a measured one from the Crystallography Open Database"}, "ground_state": {"method": "r²SCAN+rVV10", "program": "our DFT code", "energy_above_hull_meV_per_atom": 0, "magnetic_order": "none"}, "notes_on_the_results": {"notes": ["The basins leave out 6% of the cell, where the density is under 0.001 electrons per bohr³."]}, "run_times": {"this_property": ["Our DFT code, r²SCAN+rVV10 single point with Bader charges (3 atoms, 7×7×7 k-mesh): 5 s on 4 vCPUs (AMD EPYC)."]}}